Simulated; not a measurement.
{"formula": "K2TiCl6", "space_group": "Fm-3m", "property": "Bader charges", "method": {"name": "r²SCAN+rVV10, with Bader's analysis of the density", "program": "our DFT code", "known_error": "In our tests on over 100 crystals, our DFT code's and VASP's mean charges of an element differed by 0.01 e in the median, and by about 0.3 e at most, in perchlorates, where our DFT code's match a calculation with all the electrons."}, "notes": ["A Bader charge is not an oxidation state: in a salt it's usually smaller, and in an alloy it also counts how the atoms share the space.", "Our own script averages the atoms' charges, and gives any maximum of the density on a bond between two like atoms of a non-metal or metalloid to those atoms.", "The remaining notes are on the crystal's structure and ground state.", "The gap of a halide in r²SCAN+rVV10 is typically 25 to 35% too narrow, by our tests."], "structure": {"cell": {"a": 9.684}, "sites": [["K", "8c", 0.25, 0.25, 0.25], ["Ti", "4a", 0, 0, 0], ["Cl", "24e", 0.2417, 0, 0]], "relaxed_in": "r²SCAN+rVV10", "starting_structure": "a measured one from the Crystallography Open Database"}, "values": {"mean_charges_e": {"K": 0.89, "Ti": 2.11, "Cl": -0.65}, "mean_basin_volumes_Å3": {"K": 21.2, "Ti": 8.1, "Cl": 29.4}}, "ground_state": {"method": "r²SCAN+rVV10", "program": "our DFT code", "energy_above_hull_meV_per_atom": 0, "magnetic_order": "none"}, "run_times": {"this_property": ["Our DFT code, r²SCAN+rVV10 single point with Bader charges (9 atoms, 6×6×6 k-mesh): 29 s on 4 vCPUs (Intel Xeon)."]}}